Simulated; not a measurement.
{"formula": "LiH", "space_group": "Fm-3m", "property": "the electronic and static permittivities, Born charges and optical vibrations at Γ", "method": {"name": "the dielectric response, starting from the crystal as relaxed in r²SCAN+rVV10", "program": "our DFT code", "run_in": "r²SCAN+rVV10", "as_run": ["Our DFT code calculated the response to a field by perturbation theory in r²SCAN, and the vibrations at Γ from displacements in r²SCAN+rVV10, for the relaxed crystal."], "by_quantity": ["birefringence: r²SCAN, of the electrons alone, at long wavelengths; in size", "electronic permittivity: r²SCAN", "refractive index: r²SCAN, of the electrons alone, at long wavelengths"], "in_general": "Perturbation theory gives the electronic permittivity and, except in most magnets, the Born charges. Where it can't take the ground state's functional, another stands in. Harmonic vibrations give the ions' part. Against measurements, r²SCAN's electronic permittivity was typically 5% off (HSE06's 2%), at worst 31% high or 66% low, and the top frequency 3%. Across 120 crystals, r²SCAN's static permittivity was typically 4% off below 20, and 21% above. Our DFT code gives the electrons' response and force constants. A repeat uses VASP. Our own scripts take slopes where runs give only forces or Berry phases, impose symmetry and sum rules, find the modes, and apply Gonze and Lee's formulas."}, "notes": ["Our DFT code calculated the response to a field by perturbation theory in r²SCAN, and the vibrations at Γ from displacements in r²SCAN+rVV10, for the relaxed crystal."], "values": {"electronic_permittivity": "3.9 (in r²SCAN)", "static_permittivity": 13.2, "refractive_index": "1.974 (in r²SCAN)", "birefringence": "0 (in r²SCAN)", "lowest_optical_vibration_at_Γ_in_cm⁻¹": 614, "highest_vibration_at_Γ_without_the_longitudinal_shift_in_cm⁻¹": 614, "highest_vibration_at_Γ_with_the_longitudinal_shift_in_cm⁻¹": 1129}, "structure": {"cell": {"a": 3.998}, "sites": [["Li", "4a", 0, 0, 0], ["H", "4b", 0.5, 0.5, 0.5]], "relaxed_in": "r²SCAN+rVV10", "starting_structure": "a measured one, of the deuterated compound, from the Crystallography Open Database"}, "notes_on_the_results": {"notes": ["Electronic permittivity ε∞, with the ions held: 3.90. Well below the gap and above the vibrations, the mean gives a refractive index of 1.974.", "Born charges in e, as means over directions: Li +1.00, H −1.00.", "Static permittivity, with the ions free and the cell held: 13.2. The ions' part comes from the vibration at 614 cm⁻¹, whose kinetic energy is 87% H and 13% Li.", "Optical vibrations at Γ, without the longitudinal shift, in cm⁻¹: 614* (×3). Those marked * are infrared-active. With the field that a long polar wave brings, the highest frequency in any direction is 1129 cm⁻¹."]}, "run_times": {"this_calculation": ["Our DFT code, r²SCAN+rVV10 finite-difference Γ-point phonons with their ground state (2 atoms, 8×8×8 k-mesh): 7 s on 4 vCPUs (Intel Xeon).", "Our DFT code, r²SCAN DFPT permittivity and Born charges with their ground state (2 atoms, 8×8×8 k-mesh, 10×10×10 k-mesh for the field's response in a reduced basis): 4 s on 4 vCPUs (Intel Xeon).", "Together these used 44 vCPU-seconds."]}}